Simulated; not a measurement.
{"formula": "Y8BiSb3Te4", "space_group": "R-3m", "property": "optical response and colour of a metal", "method": {"name": "r²SCAN+rVV10", "program": "dft", "known_error": "In our tests on 21 metals, its reflectance near 633 nm missed the measured one by 4 percentage points in the median, but by 19 to 28 in copper, TiN and AuAl₂, and in an earlier test by 38 in VN."}, "notes": ["The spectrum is that of independent particles, without local fields or spin–orbit coupling. The free electrons' damping isn't calculated, but taken as 0.1 eV. The transitions between bands are smeared by 0.1 eV, and their lifetimes, which would smooth peaks and dips, are left out.", "A reflectance is a flat surface's at normal incidence, and the colour is that of its mirror reflection in daylight. They and ε are means over polarisations. The film is free-standing and has that mean ε, and the sunlight is AM1.5G. The sphere is far smaller than the wavelength, and a value for a range is a mean over photon energy.", "The lowest plasmon is taken as the first energy at which ε₁ rises through zero with an ε₂ under 2, or under 5 if that zero is sharp. The strongest peak of energy loss can lie far higher."], "values": {"unscreened_plasma_energy_of_free_electrons_eV": 4.35, "least_unscreened_plasma_energy_over_polarisations_eV": 4.26, "polarisation_of_plasmon_and_onset": "none, as they are those of the mean ε", "lowest_plasmon_eV": 1.33, "interband_onset_eV": null, "width_of_clear_window_above_plasmon_eV": 0.02, "reflectance_percent": {"450 nm": 33, "550 nm": 30, "633 nm": 26, "650 nm": 25}, "permittivity_at_633_nm": {"ε1": 7.4, "ε2": 4.6}, "interband_ε2": {"0.5 eV": 3.0, "0.75 eV": 1.4, "1 eV": 0.77, "1.25 eV": 0.64, "1.5 eV": 2.2, "2 eV": 4.7, "3 eV": 8.5, "5 eV": 10}, "colour_CIELAB": {"L*": 62, "a*": -3, "b*": -4, "C*": 5}, "sunlight_absorbed_by_an_opaque_piece_percent": 58, "daylight_through_a_10_nm_film_percent": 51, "width_of_hyperbolic_range_eV": 0.0, "absorption_of_a_small_sphere_in_water_um2_per_um3": {"400 to 700 nm": 11, "700 to 1350 nm": 17}, "mean_interband_ε2_from_800_to_2500_nm": 1.3}, "structure": {"cell": {"a": 8.742, "c": 21.37}, "sites": [["Y", "6c", 0, 0, 0.2537], ["Y", "18h", 0.1647, 0.8353, 0.5862], ["Bi", "3a", 0, 0, 0], ["Sb", "9e", 0.5, 0, 0], ["Te", "3b", 0, 0, 0.5], ["Te", "9d", 0.5, 0, 0.5]], "relaxed_in": "r²SCAN+rVV10", "starting_structure": "a calculated one from the Alexandria database"}, "ground_state": {"method": "r²SCAN+rVV10", "program": "dft", "energy_above_hull_meV_per_atom": 3, "magnetic_order": "none"}, "notes_on_the_results": {"notes": ["The free electrons' plasma energy is 4.35 eV (4.4 across c and 4.3 along c). With the transitions between bands, the lowest plasmon lies at 1.33 eV, where the mean ε₁ rises through zero and ε₂, with the free electrons' part, is 1.7. By axis, the lowest plasmons are: 1.32 eV across c and 1.34 eV along c.", "Up to 8 eV, the mean ε₂ of the transitions between bands has a local peak of 10 at 4.9 eV. It is already over 1 at 0.3 eV, the lowest energy that is looked at, so no onset is given. But it falls under 1 higher up. Counting only energies below 5 eV, it stays there longest from 0.89 eV, and that stretch ends at 1.35 eV. It stays under 1 from the plasmon up to 1.35 eV, which is a clear window of 0.02 eV, less than the transitions are smeared by.", "Between 0.5 and 5 eV, a small sphere of it in water absorbs with its most prominent peak at 1.20 eV, where its cross-section for each volume is 76 μm² per μm³ and ε is −3.5 + 1.6i for the polarisation that absorbs most. The sphere's plasmon needs ε₁ near −3.5 and a small ε₂.", "From 5.49 eV to 5.81 eV, ε₁ is negative for one polarisation and positive for another, and that is the widest of several such stretches. But to count as hyperbolic it has to be larger in size than ε₂ in both, and no such range is 0.05 eV wide. Within that stretch it comes nearest at 5.64 eV, where ε is −1.1 + 8.7i across c and 0.54 + 7.6i along c."]}, "run_times": {"this_property": ["r²SCAN+rVV10 single point with independent-particle optics (16 atoms, 5×5×5 k-mesh, 275 bands, k·p interpolation between the k-points): 71 s on 16 vCPUs (AMD EPYC)."]}}